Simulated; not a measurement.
{"formula": "LaCuSi", "space_group": "P4/nmm", "property": "relaxed structure and formation energy", "method": {"name": "r²SCAN", "program": "dft", "known_error": "On alloys and other crystals with few anions or none in our tests, it missed measured formation enthalpies by 0.05 eV per atom and volumes by 1.5% on average. Its competing phases and elements may have used any of our builds. Put on one zero, their energies agreed within 0.13 meV per atom in nine of ten, but about one magnetic run in fifty ended in another state."}, "notes": ["A learned potential took the relaxation's first steps, and DFT finished it. No distortion of lower symmetry was looked for, except any that an order of spins or orbitals brings, so the crystal may be unstable against one.", "The hull is built from a list of measured and predicted phases of these elements, in the same method. Most of those were relaxed by a learned potential and then loosely by DFT, which in a few left the potential's cell as it was.", "In our tests the cohesive energies of 22 transition metals missed by 0.4 eV per atom on average, and a compound carries its elements' errors in proportion.", "The states at the Fermi level are averaged over about 0.1 eV.", "The formation energy is relative to double hcp La, fcc Cu and diamond Si."], "caution": "Some of these results are doubtful; see the notes after them.", "structure": {"origin_choice": 2, "cell": {"a": 4.29, "c": 6.865}, "sites": [["La", "2c", 0.25, 0.25, 0.3066], ["Cu", "2a", 0.75, 0.25, 0], ["Si", "2c", 0.25, 0.25, 0.8058]], "relaxed_in": "r²SCAN", "before_relaxation": {"source": "a calculated one from the Alexandria database", "space_group": "P4/nmm", "origin_choice": 2, "cell": {"a": 4.287, "c": 6.879}, "sites": [["La", "2c", 0.25, 0.25, 0.3112], ["Cu", "2a", 0.75, 0.25, 0], ["Si", "2c", 0.25, 0.25, 0.8032]]}}, "values": {"formation_energy_eV_per_atom": -0.601, "energy_above_hull_meV_per_atom": 69, "cohesive_energy_eV_per_atom": 4.76, "band_gap_eV": 0.0, "states_at_fermi_level_per_eV_per_atom": 0.4, "unenhanced_sommerfeld_coefficient_mJ_per_K2_per_mol_of_atoms": 0.94, "density_g_per_cm3": 6.06, "volume_Å3_per_atom": 21.06, "magnetic_order": "none", "dimensions_of_bonding": 3, "is_polar": false, "nearest_neighbours_Å": {"Cu–Si": 2.53, "La–Cu": 3.01}, "neighbours": {"La": "4 Cu at 3.01 Å, 6 Si (4 at 3.13, 1 at 3.43 and 1 at 3.44 Å) and 4 La at 4.03 Å", "Cu": "4 Si at 2.53 Å, 4 La at 3.01 Å and 4 Cu at 3.03 Å", "Si": "4 Cu at 2.53 Å and 6 La (4 at 3.13, 1 at 3.43 and 1 at 3.44 Å)"}, "lowest_mixture_of_other_formulas": [{"formula": "La3Cu2Si4", "space_group": "C2/m", "share_of_atoms": 0.75, "formation_energy_eV_per_atom": -0.773, "structure_is_from": "Alexandria"}, {"formula": "LaCu2", "space_group": "P6/mmm", "share_of_atoms": 0.25, "formation_energy_eV_per_atom": -0.195, "structure_is_from": "the Materials Project"}], "energy_above_that_mixture_meV_per_atom": 28}, "measured": ["Measured on LaCuSi (P63/mmc): volume 21.41 Å³/atom (diffraction)."], "notes_on_the_results": {"notes": ["The crystal lies 69 meV per atom above another structure of this formula, a measured one (COD 1542213) in space group P6_3/mmc. That structure has a formation energy of −0.669 eV per atom and 21.5 Å³ per atom, and is listed with 6 atoms in its primitive cell. On its own mesh of k-points, that structure's gap is zero in r²SCAN.", "No lower state came from starting with parallel or opposed spins."]}, "run_times": {"relaxation_and_ground_state": ["The learned potential PET-MAD, first guess at the structure, which DFT may not use (6 atoms): 14 s on 4 vCPUs (AMD EPYC).", "r²SCAN single point, 10 runs: from 4 s (6 atoms, 256 k-points, light settings) to 13 s (12 atoms, 128 k-points, spin-polarised, light settings) on 4 vCPUs (AMD EPYC), summing to 72 s.", "r²SCAN single point (12 atoms, 128 k-points, spin-polarised, light settings): 7 s on 16 vCPUs (AMD EPYC).", "r²SCAN relaxation (6 atoms, 294 k-points, 5 steps): 7 s on 4 vCPUs (AMD EPYC).", "r²SCAN single point with band energies (6 atoms, 384 k-points, bands at 179 k-points): 7 s on 4 vCPUs (AMD EPYC).", "Together these used 8.5 vCPU-minutes."]}}